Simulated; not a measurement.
{"formula": "Ca2FeNbO6", "space_group": "P2_1/c", "property": "effective masses", "method": {"name": "r²SCAN+U without spin–orbit coupling or phonons, as the bare bands' conductivity masses, averaged over each edge's carriers at 300 K", "program": "The DFT code and BoltzTraP2 26.3.1"}, "notes": ["A carrier's mass is the harmonic mean over directions.", "The distance to the next band is the least at one k-point, among the states within 0.1 eV of the edge.", "The moments are held in their order, which a real crystal may have lost at 300 K. Another order, even of nearly the same energy, can halve or double a heavy mass.", "These masses can depend strongly on the U, and with the same U two codes differed by a quarter in one of our tests. Real carriers in such a crystal may hop as small polarons, which are left out.", "The remaining notes are on the crystal's structure and ground state.", "In our tests on oxides, the gap in r²SCAN with a U missed measured ones by 0.5 eV on average, and was about as often too wide as too narrow.", "r²SCAN+U can choose the wrong magnetic order, or give one to a crystal that really has none."], "caution": "Some of these results are doubtful; see the notes after them.", "structure": {"cell": {"a": 5.425, "b": 5.569, "c": 9.439, "beta": 124.91}, "sites": [["Ca", "4e", 0.237, 0.0495, 0.7486], ["Fe", "2a", 0, 0, 0], ["Nb", "2d", 0.5, 0, 0.5], ["O", "4e", 0.1605, 0.2025, 0.4544], ["O", "4e", 0.251, 0.7084, 0.4518], ["O", "4e", 0.3416, 0.0272, 0.2521]], "relaxed_in": "r²SCAN+U (U = 2.5 eV on Fe)", "starting_structure": "a calculated one from the Alexandria database"}, "values": {"electron_mass_mₑ": 3.7, "electron_masses_by_direction_mₑ": {"along b": 2.2, "at 21° from the normal to the bc plane": 3.3, "along [10−1]": 19}, "electron_density_of_states_mass_mₑ": 3.9, "effective_density_of_conduction_states_at_300_K_per_cm3": 1.9e+20, "distance_to_the_next_conduction_band_of_its_spin_eV": 0.0, "hole_mass_mₑ": 3.0, "hole_masses_by_direction_mₑ": {"normal to the ab plane": 1.4, "along b": 5.7, "along a": 9.2}, "hole_density_of_states_mass_mₑ": 3.8, "effective_density_of_valence_states_at_300_K_per_cm3": 1.9e+20, "distance_to_the_next_valence_band_of_its_spin_eV": 0.0}, "ground_state": {"method": "r²SCAN+U", "program": "dft", "energy_above_hull_meV_per_atom": 0, "magnetic_order": "antiferromagnetic"}, "notes_on_the_results": {"notes": ["The magnetic cell is twice as large as the crystal's primitive cell. That folds the bands, so the next band can be the same one, brought from another wavevector."], "on_the_method": {"known_error": "We have no test on magnets or on bands as narrow as its electrons' and holes', whose masses depend strongly on the functional and the U, and whose real carriers often hop as small polarons."}}, "run_times": {"this_property": ["r²SCAN+U single point with band energies, 8 runs (40 atoms, 96 k-points, spin-polarised): from 44 s (bands at 5 k-points) to 5.1 min (bands at 160 k-points) on 16 vCPUs, summing to 21 min.", "BoltzTraP2, band interpolation and Boltzmann transport (40 atoms, 20 bands, 543 irreducible k-points): 25 s on 4 vCPUs (AMD EPYC).", "Together these used 5.6 vCPU-hours."]}}